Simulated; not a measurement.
{"material": "amorphous SiO₂/largely crystalline HfO₂ with an oxide layer of 50% Tc and 50% Yb", "family": "dipole layers between amorphous silica and largely crystalline hafnia", "design": {"dopant": "Tc", "codopant": "Yb", "share": 50}, "added_cations_1e14_per_cm2": {"Tc": 3.63, "Yb": 3.63}, "method": "Learned potentials made this structure. NEP89 quenched the two films, and PET-MAD relaxed them, and then, with every mass set to 25 u, melted the middle of the stack at 5000 K, held it at 3200 K for 4.5 ps, cooled it to 1400 K in 9 ps and then to 100 K, and relaxed it. r²SCAN in VASP at 420 eV (PAW, Γ point, dipole correction) then relaxed it for up to 12 steps, towards 0.12 eV/Å. Atoms tagged 0 stayed where the potentials put them, and those tagged 2 moved as one body. A threshold shift is the vacuum step of a blank, which is the same stack with a layer of HfO₂, less this stack's. The learned potential is poor for open 4f shells, so it melted Lu in place of Yb, and only the DFT relaxation tells the two apart. There Yb is trivalent, with its 4f electrons held in the core, so their levels are left out of the gap. In trials with Tc alone, no chain of bonds joined the silica to the hafnia in 8 of 11 cells. The shift of such a cell is that of two separate faces with the oxide between them, and not of a bonded gate stack. Our DFT code has no PAW file of Eu, Gd or Yb with 4f in the core, so VASP calculated these cells. The undoped ones are our DFT code's.", "check_against_measurements": "This method missed its check: for six elements, differences between mean shifts were 0.32 V off, where 0.25 was allowed and predicting no change gives 0.44. That supports a large change's direction, and not its size. The other quantities are unchecked. No measured shift was compared for Tc. No measured shift was compared for Yb.", "limits": "There is no silicon channel, gate metal or fixed charge, and the layer was put at the interface by hand. The potentials have no explicit long-range electrostatics. PET-MAD's energies favour large dipoles more than r²SCAN's do, so it probably exaggerates differences between layers. The slab's free faces can set its gap. The melt's height is fixed by an assumed volume for each oxide, which the added thickness mostly repeats.", "note": "This is one small glass. Its step scatters from glass to glass by 0.6 to 1.2 V, depending on the layer, so only the mean of many is a prediction. A state's shares are of its weight inside VASP's PAW spheres, and another division would give other shares.", "zero_of_the_shifts": "The blank only adds HfO₂ to HfO₂, which should shift nothing, yet its vacuum step lies 0.26 ± 0.05 V from that of the stack with no layer, for an unknown cause. So the zero of these shifts is unsure by about that much, and those from the blank were mostly more negative than the measured ones.", "r2SCAN": {"vacuum_step_hafnia_less_silica_eV": -1.323, "slab_gap_eV": 1.295, "highest_filled_state_shares": {"Si": 0.0, "O": 0.94, "Hf": 0.05, "Tc": 0.0, "Yb": 0.0}, "lowest_empty_state_shares": {"Si": 0.0, "O": 0.34, "Hf": 0.03, "Tc": 0.62, "Yb": 0.01}, "threshold_shift_V": -0.205, "largest_force_left_eV_per_angstrom": 1.038, "dopants": {"Tc": {"effective_coordination_number": 4.39, "oxygen_bond_angstrom": 1.766, "share_of_its_oxygens_on_Si": 0.05, "share_of_its_oxygens_on_Hf": 0.58}, "Yb": {"effective_coordination_number": 5.21, "oxygen_bond_angstrom": 2.166, "share_of_its_oxygens_on_Si": 0.35, "share_of_its_oxygens_on_Hf": 0.5}}, "Si_O_Si_bridges": 44, "oxygens_on_one_Si": 8, "O_O_bonds": 0}, "structure_from_the_learned_potentials": {"cell_angstrom": [10.5, 10.5, 31.0], "elements": "Si O O O O O O O O O Si O Si O O Si Si Si O O O O Si O O O O O Si O O Si O O O Si Si O O O O O O O O Si O Si O O Si Si Si O Si Si Si Si O O Si O O Si O O O Si O O Si O O O Hf Hf Hf O O Hf Hf O O O O Hf O O O Hf O O Hf O O O Hf O O Hf Hf Hf O Hf O O O O Hf O Hf O O O Hf Hf O O O O Hf O Hf O Hf O O O O Hf O O O O O O O Hf O O O O Hf Hf O O O O Tc Tc O O O O O O O Tc Yb Yb O O O Yb Tc O O O Yb O O O", "tags": "1011111110001011000010010010010011111100010010001011111110001100110001112112111111112222111212121212212112212222211121222121221212221121112112221111111111111111111111111111", "positions_angstrom": [[6.688, 4.222, 11.911], [1.604, 3.578, 8.873], [9.142, 1.471, 9.949], [1.698, 2.343, 11.167], [7.713, 5.426, 12.271], [8.03, 9.662, 10.033], [7.421, 10.419, 12.554], [7.585, 2.988, 11.367], [5.519, 9.593, 10.838], [5.848, 6.997, 9.236], [1.526, 3.075, 7.34], [8.261, 9.441, 5.609], [9.114, 2.554, 11.134], [1.726, 1.472, 7.275], [9.723, 7.122, 12.129], [0.409, 8.233, 12.158], [8.939, 3.014, 6.255], [4.393, 4.19, 7.282], [9.164, 0.213, 7.732], [5.529, 4.785, 6.224], [3.968, 1.17, 10.712], [5.599, 0.946, 6.437], [9.341, 0.075, 6.114], [0.101, 1.244, 15.026], [7.541, 5.536, 7.793], [2.897, 3.779, 6.676], [5.747, 4.688, 10.662], [0.413, 10.182, 5.852], [8.28, 0.438, 9.052], [1.801, 7.36, 12.158], [4.138, 5.215, 8.515], [7.196, 8.347, 6.241], [10.056, 3.759, 10.604], [7.204, 7.938, 11.876], [2.944, 9.34, 10.279], [9.699, 2.28, 14.141], [1.585, 8.806, 9.599], [5.934, 3.732, 13.254], [1.435, 9.415, 8.092], [3.192, 10.084, 6.204], [8.231, 4.339, 5.552], [9.77, 2.071, 12.552], [5.116, 2.912, 7.978], [6.744, 0.899, 8.767], [8.394, 6.629, 9.954], [7.1, 5.345, 6.234], [7.702, 2.66, 7.279], [7.386, 6.855, 8.737], [1.716, 7.176, 9.523], [7.171, 6.848, 5.553], [1.165, 3.657, 10.419], [4.914, 5.805, 9.826], [2.96, 1.655, 11.925], [8.211, 2.286, 14.67], [4.276, 10.21, 10.053], [8.271, 6.775, 11.573], [7.051, 9.464, 11.338], [1.708, 10.411, 6.836], [7.702, 8.119, 7.77], [9.097, 1.572, 5.463], [4.78, 2.825, 13.991], [4.456, 3.185, 15.522], [4.488, 10.1, 8.433], [6.295, 1.896, 7.576], [0.419, 9.079, 10.718], [3.61, 2.835, 12.856], [5.653, 8.899, 6.259], [4.717, 10.113, 6.824], [10.487, 3.394, 6.766], [1.797, 4.975, 11.058], [2.29, 6.486, 10.897], [3.897, 6.48, 10.857], [4.625, 6.106, 25.537], [1.063, 6.22, 21.67], [5.136, 6.147, 20.224], [6.063, 9.609, 24.01], [2.738, 0.886, 21.488], [1.153, 2.657, 21.904], [0.061, 3.635, 14.699], [7.496, 0.829, 21.384], [2.401, 7.902, 21.284], [6.334, 9.592, 21.891], [6.257, 2.653, 21.945], [6.26, 6.166, 21.919], [2.183, 6.108, 25.485], [0.813, 2.608, 24.005], [9.875, 9.608, 25.536], [4.949, 0.859, 23.719], [1.479, 8.575, 19.432], [7.624, 1.266, 18.203], [3.577, 6.233, 21.545], [10.198, 7.858, 23.722], [5.217, 9.46, 20.055], [4.95, 7.857, 23.723], [6.436, 7.756, 19.949], [10.199, 4.359, 23.721], [10.369, 9.733, 20.203], [2.183, 2.608, 25.478], [7.288, 3.297, 17.474], [8.729, 4.357, 25.114], [6.066, 2.608, 24.015], [7.818, 4.137, 21.409], [9.875, 6.108, 25.536], [7.844, 7.846, 21.399], [1.169, 4.218, 19.841], [4.949, 4.357, 23.722], [2.224, 0.856, 23.523], [9.403, 7.978, 19.972], [0.814, 6.109, 24.01], [2.183, 9.612, 25.483], [3.477, 4.356, 25.111], [7.434, 2.611, 25.492], [7.477, 4.354, 23.53], [8.95, 2.324, 21.634], [2.407, 4.476, 21.374], [10.478, 2.561, 20.208], [7.476, 0.863, 23.53], [1.052, 9.51, 21.866], [7.476, 7.858, 23.529], [4.624, 9.607, 25.534], [3.477, 0.856, 25.108], [3.9, 7.795, 19.503], [6.063, 6.107, 24.012], [3.935, 4.389, 19.901], [3.478, 7.856, 25.112], [7.434, 9.611, 25.483], [1.372, 0.894, 20.012], [2.227, 4.36, 23.524], [7.149, 5.49, 15.779], [8.728, 7.857, 25.112], [9.877, 2.606, 25.534], [10.198, 0.857, 23.718], [5.463, 5.662, 17.969], [9.404, 0.891, 19.211], [4.624, 2.605, 25.537], [1.817, 4.459, 16.464], [0.767, 8.6, 16.634], [2.871, 8.876, 17.902], [7.434, 6.109, 25.485], [0.751, 6.434, 14.907], [9.133, 4.036, 19.846], [2.226, 7.858, 23.528], [0.814, 9.608, 24.009], [8.729, 0.857, 25.113], [3.041, 9.885, 16.156], [2.256, 1.865, 16.235], [4.736, 0.986, 20.631], [6.28, 4.404, 20.078], [0.982, 3.022, 16.189], [5.071, 2.84, 20.16], [2.79, 6.991, 16.934], [2.504, 0.493, 12.915], [8.725, 5.988, 21.508], [6.979, 10.329, 19.44], [8.863, 9.82, 21.566], [4.813, 2.392, 18.505], [6.638, 0.543, 16.627], [6.98, 5.043, 17.379], [10.15, 5.915, 19.903], [7.117, 0.596, 14.444], [10.478, 2.798, 17.547], [3.635, 2.768, 21.524], [0.321, 9.063, 13.504], [1.575, 10.286, 14.554], [1.082, 6.898, 16.47], [6.967, 2.196, 19.822], [4.277, 10.167, 18.386], [3.612, 9.513, 21.462], [4.48, 1.166, 16.478], [5.192, 1.227, 14.266], [8.164, 5.89, 18.253], [0.132, 6.11, 17.658]]}, "structure_after_r2SCAN": {"cell_angstrom": [10.5, 10.5, 31.0], "elements": "Si O O O O O O O O O Si O Si O O Si Si Si O O O O Si O O O O O Si O O Si O O O Si Si O O O O O O O O Si O Si O O Si Si Si O Si Si Si Si O O Si O O Si O O O Si O O Si O O O Hf Hf Hf O O Hf Hf O O O O Hf O O O Hf O O Hf O O O Hf O O Hf Hf Hf O Hf O O O O Hf O Hf O O O Hf Hf O O O O Hf O Hf O Hf O O O O Hf O O O O O O O Hf O O O O Hf Hf O O O O Tc Tc O O O O O O O Tc Yb Yb O O O Yb Tc O O O Yb O O O", "tags": "1011111110001011000010010010010011111100010010001011111110001100110001112112111111112222111212121212212112212222211121222121221212221121112112221111111111111111111111111111", "positions_angstrom": [[6.712, 4.42, 11.921], [1.604, 3.578, 8.873], [9.011, 1.468, 10.11], [1.536, 2.334, 11.105], [7.823, 5.53, 12.236], [7.987, 9.649, 10.013], [7.511, 10.508, 12.526], [7.544, 2.991, 11.768], [5.48, 9.793, 10.938], [5.848, 6.997, 9.236], [1.526, 3.075, 7.34], [8.261, 9.441, 5.609], [9.06, 2.552, 11.303], [1.726, 1.472, 7.275], [9.681, 7.342, 12.153], [0.427, 8.367, 12.073], [8.939, 3.014, 6.255], [4.393, 4.19, 7.282], [9.164, 0.213, 7.732], [5.529, 4.785, 6.224], [3.862, 1.305, 10.28], [5.599, 0.946, 6.437], [9.341, 0.075, 6.114], [1.007, 1.737, 14.902], [7.541, 5.536, 7.793], [2.897, 3.779, 6.676], [5.913, 4.716, 10.536], [0.413, 10.182, 5.852], [8.28, 0.438, 9.052], [1.782, 7.432, 12.052], [4.138, 5.215, 8.515], [7.196, 8.347, 6.241], [9.939, 3.754, 10.667], [7.133, 8.009, 11.855], [2.979, 9.33, 10.283], [10.205, 2.543, 14.344], [1.632, 8.802, 9.567], [5.744, 4.306, 13.223], [1.435, 9.415, 8.092], [3.192, 10.084, 6.204], [8.231, 4.339, 5.552], [9.699, 2.173, 12.819], [5.116, 2.912, 7.978], [6.744, 0.899, 8.767], [8.413, 6.705, 9.951], [7.1, 5.345, 6.234], [7.702, 2.66, 7.279], [7.386, 6.855, 8.737], [1.798, 7.176, 9.463], [7.171, 6.848, 5.553], [1.042, 3.688, 10.383], [4.929, 5.792, 9.807], [3.002, 1.809, 11.552], [8.967, 2.269, 15.319], [4.266, 10.26, 10.011], [8.273, 6.92, 11.557], [7.026, 9.546, 11.341], [1.708, 10.411, 6.836], [7.702, 8.119, 7.77], [9.097, 1.572, 5.463], [4.554, 3.224, 13.545], [3.627, 3.409, 14.863], [4.488, 10.1, 8.433], [6.295, 1.896, 7.576], [0.419, 9.118, 10.603], [3.746, 3.112, 12.164], [5.653, 8.899, 6.259], [4.717, 10.113, 6.824], [10.487, 3.394, 6.766], [1.671, 5.005, 11.025], [2.286, 6.471, 10.859], [3.896, 6.36, 10.892], [4.943, 7.07, 24.888], [1.389, 7.163, 21.089], [5.481, 7.066, 19.64], [6.382, 10.573, 23.362], [3.022, 1.795, 20.858], [1.48, 3.607, 21.273], [0.418, 3.999, 14.619], [7.881, 1.777, 20.674], [2.741, 8.832, 20.748], [6.652, 10.575, 21.244], [6.602, 3.579, 21.268], [6.579, 7.114, 21.296], [2.501, 7.072, 24.837], [1.131, 3.572, 23.356], [10.194, 10.572, 24.888], [5.267, 1.823, 23.07], [1.754, 9.38, 18.914], [7.951, 2.174, 17.424], [3.904, 7.129, 20.947], [10.516, 8.822, 23.074], [5.567, 10.376, 19.463], [5.268, 8.821, 23.075], [6.756, 8.678, 19.341], [10.517, 5.323, 23.072], [10.667, 10.666, 19.636], [2.501, 3.572, 24.83], [7.572, 4.269, 16.778], [9.047, 5.321, 24.465], [6.384, 3.572, 23.367], [8.147, 5.097, 20.787], [10.194, 7.072, 24.888], [8.158, 8.797, 20.773], [1.497, 5.179, 19.257], [5.267, 5.321, 23.074], [2.543, 1.82, 22.875], [9.684, 8.921, 19.342], [1.132, 7.073, 23.362], [2.501, 10.576, 24.835], [3.795, 5.32, 24.462], [7.752, 3.575, 24.844], [7.795, 5.318, 22.881], [9.251, 3.301, 21.013], [2.726, 5.402, 20.768], [10.764, 3.511, 19.587], [7.795, 1.827, 22.881], [1.38, 10.472, 21.255], [7.794, 8.822, 22.88], [4.942, 10.571, 24.886], [3.795, 1.82, 24.46], [4.252, 8.659, 18.982], [6.381, 7.071, 23.364], [4.283, 5.293, 19.298], [3.796, 8.82, 24.464], [7.752, 10.575, 24.835], [1.621, 1.815, 19.424], [2.545, 5.324, 22.876], [7.475, 6.542, 15.189], [9.046, 8.821, 24.464], [10.195, 3.57, 24.885], [10.516, 1.821, 23.07], [5.812, 6.6, 17.376], [9.594, 1.798, 18.748], [4.942, 3.569, 24.889], [2.336, 5.048, 16.308], [1.268, 8.994, 16.1], [3.171, 9.514, 17.437], [7.752, 7.073, 24.837], [1.487, 6.744, 14.506], [9.455, 5.02, 19.264], [2.544, 8.822, 22.88], [1.132, 10.572, 23.36], [9.047, 1.821, 24.465], [3.522, 10.34, 15.641], [2.52, 2.35, 16.921], [5.064, 1.946, 19.979], [6.607, 5.323, 19.455], [1.582, 3.561, 16.096], [5.389, 3.739, 19.509], [3.228, 7.485, 16.736], [2.884, 0.656, 12.628], [9.037, 6.947, 20.914], [7.267, 11.268, 18.787], [9.181, 10.736, 20.97], [5.074, 3.341, 17.871], [6.707, 1.325, 16.165], [7.341, 6.033, 16.773], [10.471, 6.879, 19.349], [7.353, 1.334, 14.051], [10.832, 3.588, 17.267], [3.953, 3.683, 20.896], [0.425, 9.307, 13.337], [1.905, 10.442, 14.208], [1.614, 7.26, 16.076], [7.26, 3.122, 19.081], [4.372, 10.998, 17.949], [3.924, 10.463, 20.839], [4.555, 1.694, 16.076], [5.379, 1.846, 13.935], [8.493, 6.859, 17.692], [0.437, 6.607, 17.116]]}, "run_times": ["melt and quench of 2 cells with the learned potential PET-MAD, 64 runs (172 atoms): 3,918 to 6,129 s each on 4 vCPUs (AMD EPYC).", "r²SCAN relaxation in VASP, 125 runs (172 atoms): 1,512 to 23,569 s each on 16 vCPUs (AMD EPYC, Intel Xeon).", "HSE06 single point in VASP, 4 runs (172 atoms): 1,584 to 2,868 s each on 16 vCPUs (AMD EPYC).", "r²SCAN relaxation in VASP, with no result as it passed its time limit, 2 runs: 24,004 s each on 16 vCPUs (AMD EPYC)."]}